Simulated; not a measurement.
{"formula": "CdTe", "space_group": "P4_2/mnm", "property": "relaxed structure and formation energy", "method": {"name": "r²SCAN+rVV10", "program": "dft"}, "notes": ["A learned potential took the relaxation's first steps, and DFT finished it. No distortion of lower symmetry was looked for, except any that an order of spins or orbitals brings, so the crystal may be unstable against one.", "The values with spin–orbit coupling rest on a further run, with no atom moved. All the others leave it out.", "The hull is built from a list of measured and predicted phases of these elements, in the same method. Most of those were relaxed by a learned potential and then loosely by DFT, which in a few left the potential's cell as it was.", "The formation energy is relative to hcp Cd and trigonal Te.", "The gap in r²SCAN+rVV10 is typically 20 to 30% too narrow, by our tests.", "With spin–orbit coupling a gap in r²SCAN+rVV10 is usually too narrow, so it needn't be nearer the real one than the gap without."], "values": {"formation_energy_eV_per_atom": -0.462, "energy_above_hull_meV_per_atom": 55, "cohesive_energy_eV_per_atom": 2.38, "band_gap_eV": 1.31, "gap_is_direct": true, "least_direct_gap_eV": 1.31, "density_g_per_cm3": 5.47, "volume_Å3_per_atom": 36.41, "magnetic_order": "none", "formation_energy_with_spin_orbit_eV_per_atom": -0.454, "band_gap_with_spin_orbit_eV": 1.05, "least_direct_gap_with_spin_orbit_eV": 1.05, "dimensions_of_bonding": 3, "is_polar": false, "nearest_neighbours_Å": {"Cd–Te": 2.8}, "neighbours": {"Cd": "4 Te (2 at 2.80 and 2 at 2.86 Å) [CdTe₄ tetrahedron, angles 94 to 113°]", "Te": "4 Cd (2 at 2.80 and 2 at 2.86 Å)"}, "shortest_distances_of_other_pairs_Å": {"Cd–Cd": 3.9}, "lowest_mixture_of_other_formulas": [{"formula": "CdTe2", "space_group": "Pa-3", "share_of_atoms": 0.75, "formation_energy_eV_per_atom": -0.306, "structure_is_by_analogy": true}, {"formula": "Cd", "share_of_atoms": 0.25}], "energy_above_that_mixture_meV_per_atom": -232}, "measured": ["Measured on CdTe (F-43m): band gap 1.45 eV (bulk).", "Measured on CdTe (F-43m): band gap 1.4 eV (p-type electrode).", "Measured on CdTe (phase not stated): band gap 1.5 eV (unstressed).", "Measured on CdTe (zincblende, F-43m): band gap 1.49 eV (298 K, direct).", "Measured on CdTe (F-43m): band gap 1.4 eV (298 K, direct).", "Measured on CdTe (F-43m): band gap 1.44 eV.", "Measured on CdTe (β, F-43m): cohesive energy 2.08 eV per atom (298 K).", "Measured on CdTe (F-43m): cohesive energy 2.06 eV per atom (heats of formation).", "Measured on CdTe (F-43m): density 5.854 g/cm³ (given as specific gravity).", "Measured on CdTe (F-43m): density 5.86 g/cm³ (300 K).", "Measured on CdTe (cubic, F-43m): density 5.86 g/cm³.", "Measured on CdTe (sphalerite, F-43m): formation enthalpy -24.3 kcal/mol.", "Measured on CdTe (zincblende, F-43m): formation enthalpy -22.1 kcal/mol.", "Measured on CdTe (F-43m): volume 34.01 Å³/atom (diffraction)."], "structure": {"cell": {"a": 7.908, "c": 4.658}, "sites": [["Cd", "4f", 0.1742, 0.1742, 0], ["Te", "4g", 0.1871, 0.8129, 0]], "relaxed_in": "r²SCAN+rVV10", "before_relaxation": {"source": "a calculated one from the Alexandria database", "space_group": "P4_2/mnm", "cell": {"a": 8.063, "c": 4.69}, "sites": [["Cd", "4f", 0.1754, 0.1754, 0], ["Te", "4g", 0.1839, 0.8161, 0]]}}, "notes_on_the_results": {"notes": ["Through its 4 Te, Cd shares an edge with 1 Cd, and corners with 10 Cd (Cd–Te–Cd 113 to 114°).", "The crystal lies 55 meV per atom above another structure of this formula, a measured one (COD 9008840) in space group F-43m. That structure has a formation energy of −0.517 eV per atom and 34.7 Å³ per atom, and is listed with 2 atoms in its primitive cell. On its own mesh of k-points, that structure's gap is 1.2 eV in r²SCAN+rVV10.", "No moments survive from a start with parallel spins.", "The band gap is direct, at Γ."], "on_the_method": {"known_error": "On compounds with a large volume per atom in our tests, it missed measured formation enthalpies by 0.06 eV per atom and volumes by 1.7% on average. Its competing phases and elements may have used any of our builds. Put on one zero, their energies agreed within 0.13 meV per atom in nine of ten, but about one magnetic run in fifty ended in another state."}}, "run_times": {"relaxation_and_ground_state": ["The learned potential PET-MAD, first guess at the structure, which DFT may not use (8 atoms): 13 s on 4 vCPUs (AMD EPYC).", "r²SCAN+rVV10 single point, 2 runs (8 atoms): 6 s (24 k-points) and 10 s (45 k-points, spin-polarised) on 4 vCPUs (AMD EPYC).", "r²SCAN+rVV10 relaxation (8 atoms, 45 k-points, 6 steps): 14 s on 4 vCPUs (AMD EPYC).", "r²SCAN+rVV10 relaxation (8 atoms, 128 k-points, 4 steps): 8 s on 16 vCPUs (AMD EPYC).", "r²SCAN+rVV10 single point with band energies, 2 runs (8 atoms, 45 k-points): 6 s (bands at 3 k-points) and 13 s (bands at 44 k-points) on 4 vCPUs (AMD EPYC).", "r²SCAN+rVV10+SOC single point with band energies, 2 runs (8 atoms, 24 k-points): 8 s (with a search for the band edges over many further k-points) and 10 s (bands at 9 k-points) on 16 vCPUs (AMD EPYC).", "Together these used 11 vCPU-minutes."]}}